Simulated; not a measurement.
{"formula": "Cu2CdSnSe2S2", "space_group": "C2", "property": "Seebeck coefficient against doping and temperature", "of": {"carriers": "holes"}, "method": {"name": "Boltzmann equation at a constant relaxation time, on HSE06's bands with spin–orbit coupling, as our own script fitted them to its levels and r²SCAN's", "program": "The DFT code and BoltzTraP2 26.3.1", "known_error": "In our tests on five undoped semimetals at 300 K, it had the wrong sign in two, and missed the measured coefficients by 8 to 79 μV/K, while it gave another, Fe₂VAl, a false gap of about 1 eV. In later tests with the DFT code on ScAs and WSi₂, whose bands overlap by over 1 eV, it had the right signs, and missed their small coefficients by up to 7 μV/K. In our tests on 16 doped crystals with gaps under 1 eV in r²SCAN, it missed 66 measured coefficients by 20 μV/K in the median, and nine in ten by under 70."}, "notes": ["BoltzTraP2 interpolated the bands from 411 k-points that symmetry leaves distinct, and misses further points near the edges by about 3 meV.", "Each mass is that of one parabolic band with as many holes and the same conductivity or Seebeck coefficient. Those are of the holes alone, and count the undoped crystal's own among them.", "The values without an axis are for grains of all orientations side by side. In so low a symmetry the axes are the conductivity's principal ones, which are found anew at each doping and temperature.", "While one sign of carrier conducts, the coefficient depends on how the relaxation time changes with energy, and not on its length. The second set of values has scattering in proportion to the density of states, which in doped crystals missed measurements by more, nearly always falling short, and sometimes had the wrong sign.", "Doping only moves the Fermi level in the static crystal's bands, which is crude at 10²¹ per cm³. Phonon drag and polarons are left out, and whether the crystal can be so doped or so heated isn't calculated.", "The remaining notes are on the crystal's structure and ground state.", "r²SCAN puts Cu's and Ag's filled d levels too high, so such a compound's gap is typically 0.6 to 1.1 eV too narrow, and can close."], "caution": "Some of these results are doubtful; see the notes after them.", "values": {"net_doping_per_cm3": [1e+18, 1e+19, 1e+20, 1e+21], "seebeck_coefficient_microvolt_per_K": {"300 K": [518, 326, 164, 58], "600 K": [645, 448, 260, 108], "900 K": [533, 511, 319, 147]}, "seebeck_coefficient_with_scattering_by_density_of_states_microvolt_per_K": {"300 K": [398, 214, 86, 30], "600 K": [531, 344, 170, 58], "900 K": [-425, 349, 231, 83]}, "seebeck_coefficient_by_axis_microvolt_per_K": {"best conducting": {"300 K": [506, 314, 154, 60], "600 K": [635, 438, 252, 111], "900 K": [538, 507, 316, 151]}, "second": {"300 K": [520, 328, 167, 59], "600 K": [649, 452, 263, 109], "900 K": [547, 516, 323, 150]}, "third": {"300 K": [531, 338, 173, 56], "600 K": [652, 455, 264, 103], "900 K": [511, 511, 318, 139]}}, "conductivity_over_relaxation_time_1e18_per_ohm_m_s": {"300 K": [0.041, 0.41, 3.9, 34], "600 K": [0.037, 0.37, 3.6, 33], "900 K": [0.041, 0.34, 3.4, 31]}, "conductivity_over_relaxation_time_by_axis_1e18_per_ohm_m_s": {"best conducting": {"300 K": [0.049, 0.48, 4.4, 35], "600 K": [0.041, 0.41, 3.9, 35], "900 K": [0.042, 0.36, 3.6, 33]}, "second": {"300 K": [0.041, 0.4, 3.9, 35], "600 K": [0.038, 0.38, 3.7, 34], "900 K": [0.042, 0.36, 3.5, 33]}, "third": {"300 K": [0.034, 0.34, 3.4, 31], "600 K": [0.033, 0.33, 3.3, 30], "900 K": [0.038, 0.31, 3.1, 28]}}, "undoped_seebeck_coefficient_microvolt_per_K": {"600 K": -464, "900 K": -293}, "undoped_seebeck_coefficient_with_scattering_by_density_of_states_microvolt_per_K": {"600 K": -690, "900 K": -450}, "undoped_seebeck_coefficient_by_axis_microvolt_per_K": {"best conducting": {"600 K": -484, "900 K": -317}, "second": {"600 K": -450, "900 K": -278}, "third": {"600 K": -455, "900 K": -280}}, "undoped_conductivity_over_relaxation_time_1e18_per_ohm_m_s": {"600 K": 0.0012, "900 K": 0.036}, "undoped_conductivity_over_relaxation_time_by_axis_1e18_per_ohm_m_s": {"best conducting": {"600 K": 0.0014, "900 K": 0.038}, "second": {"600 K": 0.0012, "900 K": 0.035}, "third": {"600 K": 0.0012, "900 K": 0.034}}, "undoped_carriers_of_each_sign_per_cm3": {"600 K": 5400000000000000.0, "900 K": 1.8e+17}, "fermi_level_below_the_valence_band_top_eV": {"300 K": [-0.08, -0.01, 0.07, 0.23], "600 K": [-0.23, -0.11, 0.02, 0.21], "900 K": [-0.41, -0.24, -0.05, 0.19]}, "conductivity_mass_in_electron_masses": {"300 K": [0.68, 0.69, 0.73, 0.83], "600 K": [0.76, 0.76, 0.77, 0.85], "900 K": [0.82, 0.82, 0.83, 0.9]}, "seebeck_mass_in_electron_masses": {"300 K": [1.2, 1.2, 1.5, 2.0], "600 K": [1.6, 1.6, 1.7, 2.0], "900 K": [1.8, 1.8, 1.8, 2.0]}, "highest_power_factor_over_relaxation_time_1e10_W_per_m_K2_s": {"300 K": 12, "600 K": 39, "900 K": 67}, "doping_at_that_power_factor_per_cm3": {"300 K": 3e+20, "600 K": 9e+20, "900 K": 1e+21}, "seebeck_coefficient_at_that_power_factor_microvolt_per_K": {"300 K": 99, "600 K": 116, "900 K": 147}, "with_a_coefficient_of_at_least_100_microvolt_per_K": {"highest_power_factor_over_relaxation_time_1e10_W_per_m_K2_s": {"300 K": 12}, "doping_at_that_power_factor_per_cm3": {"300 K": 3e+20}, "seebeck_coefficient_at_that_power_factor_microvolt_per_K": {"300 K": 101}}, "gap_of_these_bands_eV": 0.83}, "structure": {"cell": {"a": 12.514, "b": 5.706, "c": 5.722, "beta": 116.73}, "sites": [["Cu", "4c", 0.2497, 0, 0.7203], ["Cd", "2a", 0, 0.992, 0], ["Sn", "2b", 0, 0.5105, 0.5], ["Se", "4c", 0.143, 0.2598, 0.8858], ["S", "4c", 0.1374, 0.7453, 0.3945]], "relaxed_in": "r²SCAN", "starting_structure": "a calculated one from the Open Quantum Materials Database"}, "ground_state": {"method": "r²SCAN", "program": "dft", "energy_above_hull_meV_per_atom": 16, "magnetic_order": "none"}, "notes_on_the_results": {"notes": ["The bands are r²SCAN's, corrected by a fit to HSE06's own levels at 52 k-points. Near the edges the fit misses a point that is left out of it by about 9 meV, on average.", "The bands have a gap of 0.83 eV, against a gap of 0.12 eV in r²SCAN with spin–orbit coupling. HSE06 was made self-consistent on a thin k-mesh, which can widen a narrow gap by about 0.05 eV.", "Within 0.3 eV of their top, the valence bands have maxima at Γ (one valley, shared by 2 bands) and at Γ (one valley, 0.10 eV lower).", "The undoped crystal's own electrons and holes change the coefficient by 10 μV/K or more up to 10¹⁸ per cm³ at 900 K, and the second set's often at heavier doping and lower temperature too. Those values hang on the gap, and on giving electrons and holes the same relaxation time.", "The undoped values hang on the gap, and the coefficient above all on the assumption that electrons and holes have the same relaxation time. At 600 K they hold only for a perfect crystal, since a real one's defects can outnumber so few carriers. At 300 K the gap is too wide for the sums to give them.", "The highest power factor is sought among the dopings of 10¹⁷ to 10²¹ per cm³ that give the coefficient the carriers' own sign, and leave the Fermi level within 0.5 eV of the gap. At 900 K it is still rising at one of those limits. At 300 K its coefficient is under 100 μV/K in size, so the carriers' own conduction of heat would leave a poor thermoelectric."]}, "run_times": {"this_property": ["r²SCAN+SOC single point with band energies, 9 runs (8 atoms, 96 k-points): from 20 s (bands at 10 k-points) to 62 s (bands at 110 k-points) on 16 vCPUs (Intel Xeon), summing to 6.5 min.", "Gaussian-process model of a hybrid's correction to the bands, 4 runs: 3 to 4 s each on 4 vCPUs (AMD EPYC), summing to 13 s.", "HSE06+SOC single point with band energies, 3 runs (8 atoms, 3×3×3 k-mesh, light settings): from 2.8 min to 3.2 min (both of those: bands at 12 k-points) on 16 vCPUs (Intel Xeon), summing to 9.2 min.", "BoltzTraP2, band interpolation and Boltzmann transport (8 atoms, 10 bands, 411 irreducible k-points): 18 s on 4 vCPUs (AMD EPYC).", "BoltzTraP2, band interpolation and search for valleys (8 atoms, 10 bands, 411 irreducible k-points): 17 s on 4 vCPUs (AMD EPYC).", "Together these used 4.2 vCPU-hours."]}}